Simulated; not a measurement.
{"formula": "Rb2Cu3PaCl12", "space_group": "C2/m", "property": "Bader charges", "method": {"name": "r²SCAN+U+rVV10 (U = 3 eV on Cu), with Bader's analysis of the density", "program": "our DFT code", "known_error": "In our tests on over 100 crystals, our DFT code's and VASP's mean charges of an element differed by 0.01 e in the median, and by about 0.3 e at most, in perchlorates, where our DFT code's match a calculation with all the electrons."}, "notes": ["Sites are numbered by element in the order of the structure's list, and are given only where an element's atoms differ by 0.05 e or more.", "A Bader charge is not an oxidation state: in a salt it's usually smaller, and in an alloy it also counts how the atoms share the space.", "Our own script averages the atoms' charges, and gives any maximum of the density on a bond between two like atoms of a non-metal or metalloid to those atoms.", "Electrons between the atoms, as in an electride, count as an atom's unless the density has a maximum there.", "The values leave out spin–orbit coupling.", "The remaining notes are on the crystal's structure and ground state.", "Few compounds of Pa have been made, so a missing competing phase is likelier than usual.", "r²SCAN+U+rVV10 can choose the wrong magnetic order, or give one to a crystal that really has none."], "caution": "The crystal's structure or ground state is in some doubt; see the notes after the results.", "structure": {"cell": {"a": 12.818, "b": 8.823, "c": 9.888, "beta": 112.83}, "sites": [["Rb", "4i", 0.4298, 0, 0.7585], ["Cu", "2a", 0, 0, 0], ["Cu", "4e", 0.25, 0.25, 0], ["Pa", "2c", 0, 0, 0.5], ["Cl", "4i", 0.1883, 0, 0.4704], ["Cl", "4i", 0.3106, 0, 0.998], ["Cl", "8j", 0.0743, 0.2058, 0.6971], ["Cl", "8j", 0.13, 0.1818, 0.1148]], "relaxed_in": "r²SCAN+U+rVV10 (U = 3 eV on Cu)", "starting_structure": "a calculated one from the Alexandria database"}, "values": {"mean_charges_e": {"Rb": 0.88, "Cu": 0.88, "Pa": 2.67, "Cl": -0.59}, "charges_of_unlike_sites_e": {"Cu1": 0.97, "Cu2": 0.84, "Cl1": -0.58, "Cl2": -0.63, "Cl3": -0.6, "Cl4": -0.56}, "mean_basin_volumes_Å3": {"Rb": 28.1, "Cu": 13.0, "Pa": 17.6, "Cl": 30.6}}, "ground_state": {"method": "r²SCAN+U+rVV10", "program": "our DFT code", "energy_above_hull_meV_per_atom": 59, "magnetic_order": "ferrimagnetic", "kind_of_order_is_decided_in_this_method": false}, "notes_on_the_results": {"notes": ["The basins leave out 7% of the cell, where the density is under 0.001 electrons per bohr³.", "The remaining notes are on the crystal's structure and ground state.", "The crystal's relaxation began in space group R-3m with 18 atoms in the primitive cell, and didn't keep that symmetry.", "The crystal's strongest bonds, judged by their lengths, formed layers before its relaxation, and now form a three-dimensional network.", "The crystal comes out as a metal with its U, which suits insulators: a U favours moments, and an order of charges or orbitals that would open a gap can be missed.", "Spin–orbit coupling takes the ground state's density of states at the Fermi level from 0.07 to 0.23 per eV per atom."]}, "run_times": {"this_property": ["Our DFT code, r²SCAN+U+rVV10 single point with Bader charges (18 atoms, 196 k-points, spin-polarised): 2.3 min on 16 vCPUs (Intel Xeon)."]}}